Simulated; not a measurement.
{"formula": "Mn4ZnInN2", "space_group": "P-6m2", "property": "electric field gradients and quadrupole couplings", "method": {"name": "r²SCAN", "program": "dft", "known_error": "In our tests on 74 crystals, none a known magnet or with a U, 83 quadrupole couplings lay typically 10% from the measured ones, but small ones can be far off, and in four salts with nearly degenerate d orbitals Fe's Mössbauer splittings were mostly 1.6 to 3 times too large."}, "notes": ["The gradients are for atoms at rest. Vzz is the tensor's principal value of largest size. A coupling is the size of eQVzz/h, for the isotope's tabulated quadrupole moment Q (Stone, IAEA, INDC(NDS)-0833, 2021). A site's number counts its element's sites in the structure's order.", "Spin–orbit coupling is left out, which can move the gradients at and beside In. In our tests it moved some heavy elements' by next to nothing, and Bi's in Bi₂Se₃ by over half.", "The gradients are those of the magnetic state, whose order, uneven filling of the orbitals or slight distortion can give a site a gradient or an asymmetry that the structure's symmetry forbids. Where it makes a site's atoms differ, the largest is given. An NQR line leaves out the hyperfine field of that order, which would split it.", "The remaining notes are on the crystal's structure and ground state.", "A non-collinear magnetic order, of which none was calculated, may be lower.", "r²SCAN can give a metal moments that are too large, or that the real one lacks, and can choose the wrong order.", "r²SCAN's large moments on Mn made several metals' volumes over 5% too large in our tests."], "caution": "Some of these results are doubtful; see the notes after them.", "values": {"sites": {"Mn1": {"Vzz_1e21_V_per_m2": -1.98, "asymmetry": 0.7, "isotope": "55Mn", "quadrupole_coupling_size_MHz": 15.8, "highest_NQR_line_MHz": 4.4}, "Mn2": {"Vzz_1e21_V_per_m2": -2.14, "asymmetry": 0.27, "isotope": "55Mn", "quadrupole_coupling_size_MHz": 17.1, "highest_NQR_line_MHz": 5.05}, "Zn": {"Vzz_1e21_V_per_m2": -6.25, "asymmetry": 0.03, "isotope": "67Zn", "quadrupole_coupling_size_MHz": 18.4, "highest_NQR_line_MHz": 5.53}, "In": {"Vzz_1e21_V_per_m2": -14.5, "asymmetry": 0.0, "Vzz_axis": "along c", "isotope": "115In", "quadrupole_coupling_size_MHz": 271, "highest_NQR_line_MHz": 45.1}, "N": {"Vzz_1e21_V_per_m2": 0.42, "asymmetry": 0.18, "isotope": "14N", "quadrupole_coupling_size_MHz": 0.208, "highest_NQR_line_MHz": 0.165}}}, "structure": {"cell": {"a": 3.008, "c": 13.571}, "sites": [["Mn", "2g", 0, 0, 0.3229], ["Mn", "2h", "1/3", "2/3", 0.1557], ["Zn", "1a", 0, 0, 0], ["In", "1d", "1/3", "2/3", 0.5], ["N", "2i", "2/3", "1/3", 0.2406]], "relaxed_in": "r²SCAN", "starting_structure": "a calculated one from the Open Quantum Materials Database"}, "ground_state": {"method": "r²SCAN", "program": "dft", "energy_above_hull_meV_per_atom": 50, "magnetic_order": "antiferromagnetic"}, "notes_on_the_results": {"notes": ["By Löwdin's projections, In's p orbital along the axis of Vzz holds 1.09 electrons, and the two across it 0.69 each on average. These counts move charge from anions to cations, so they compare only between sites with like neighbours, and to about 0.03 electron. In our tests such counts followed large changes of a gradient, but not always those of about 10%.", "At Mn1, Mn2, Zn and N, a coarser mesh of k-points may change the gradient by up to a quarter, or by 0.04 × 10²¹ V/m² where it is small.", "The remaining notes are on the crystal's structure and ground state.", "In its magnetic order, a distortion strains the crystal by up to 2.0% and shifts atoms by up to 0.09 Å, which is averaged out in the structure that is given."]}, "run_times": {"this_property": ["r²SCAN single point with electric field gradients, 2 runs (16 atoms, spin-polarised): 27 s (420 k-points) and 2.3 min (952 k-points) on 16 vCPUs.", "r²SCAN single point (16 atoms, 648 k-points, spin-polarised): 2.0 min on 16 vCPUs (Intel Xeon).", "Together these used 76 vCPU-minutes."]}}